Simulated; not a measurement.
{"material": "amorphous Sn₇₂Ga₂₈ oxide", "family": "amorphous oxide semiconductors", "design": {"base": "Sn", "second": "Ga", "second_percent": 28, "third": null, "third_percent": 0, "fourth": null, "fourth_percent": 0}, "nominal_atomic_percent": {"Ga": 9.79, "O": 65.03, "Sn": 25.17}, "method": "The learned potential PET-MAD-S 1.6 cooled 6 melts of about 102 atoms (starting temperature 3200 to 3600 K) at 71 to 78 K/ps, with its pressure corrected to DFT's, to 45% of their starting temperature, and then to 300 K in a few ps. r²SCAN+rVV10 then relaxed each glass's atoms and volume at 0 K. Springs kept the hot anions from pairing. So fast a quench leaves more disorder than a real glass has, and the composition may really crystallise or unmix. VASP then calculated the cells in r²SCAN+rVV10 at one k-point, without spin. A cell counts as relaxed if no force is over 0.15 eV/Å. A learned potential proposes how the ions follow a strain or a field, and directions in which it slides are pinned. That can leave one cell's modulus a fifth too high. The moduli are Voigt's averages, an upper bound. Neighbours are counted within 1.32 times the cation's usual distance to its three nearest anions, and their means are over the cations. The mean bond length averages each kind of bond's median. The formation energy is from the elements' crystals and molecules, whose runs had their own cutoff and k-meshes, with no correction. The electrons' responses are plain r²SCAN's. ε∞ is from our DFT code, by perturbation theory on a 3×3×3 mesh, with the cells as VASP had relaxed them. The ions' part of κ is VASP's, with Born charges from a finite field at one k-point. The spectrum is VASP's, of independent electrons on a 3×3×3 mesh, with the empty bands raised by HSE06's shift. Tauc's line is fitted where α is 30,000 to 200,000 per cm, and no gap is given where it ends well below the cells' lowest transitions. The index is at 633 nm, from our DFT code's ε∞, with that spectrum's dispersion.", "check_against_measurements": {"summary": "Against measurements on dense films and bulk glasses of oxides and oxynitrides, this method's mean error, and its root-mean-square error in a change, were: density 1% low and 5% (45 cases); Young's modulus 18% low and 21% (29 cases); index 1% high and 3% (34 cases); dielectric constant κ 3% low and 37% (76 cases); Tauc gap 13% low and 23% (31 cases, and 1 with no value). Over amorphous materials of all sorts, they were 1% high and 2% for 50 bond lengths, and 1% high and 13% for 53 coordination numbers. No formation energy or thermal conductivity was compared. Those cases had ε∞ from VASP's finite field at one k-point, so the index and κ with our DFT code's ε∞ haven't been compared with measurements.", "properties": {"density": {"bar": "met", "least_change_taken_as_resolved": "12%"}, "Young's modulus": {"bar": "missed, with an error in a change of 21% (23% among films), against a bar of 11% and 64% for predicting no change", "least_change_taken_as_resolved": "26%"}, "refractive index": {"bar": "missed, with an error in a change of 4.1% among films, against a bar of 3.5% and 19% for predicting no change", "least_change_taken_as_resolved": "7%"}, "dielectric constant κ": {"bar": "missed, with an error in a change of 37% (45% among films), against a bar of 15% and 90% for predicting no change", "least_change_taken_as_resolved": "57%"}, "mean bond length": {"bar": "missed, with an error in a change of 2.7% among films, against a bar of 2% and 22% for predicting no change", "least_change_taken_as_resolved": "4%"}, "mean coordination number": {"bar": "missed, with an error in a change of 13% (15% among films), against a bar of 10% and 69% for predicting no change", "least_change_taken_as_resolved": "17%"}}}, "density_g_per_cm3": {"mean": 6.277, "standard_error": 0.034, "cells": 6}, "youngs_modulus_gpa": {"mean": 126.596, "standard_error": 4.025, "cells": 5}, "refractive_index": {"mean": 2.09, "standard_error": 0.007, "cells": 4}, "static_dielectric_constant": {"mean": 14.004, "standard_error": 0.651, "cells": 4}, "mean_coordination": {"mean": 5.563, "standard_error": 0.012, "cells": 6}, "mean_bond_length_angstrom": {"mean": 2.031, "standard_error": 0.002, "cells": 6}, "formation_energy_ev_per_atom": {"mean": -1.801, "standard_error": 0.007, "cells": 6}, "reuss_lower_bound_on_youngs_modulus_gpa": 118.421, "neighbours": {"Ga": {"O": {"number": 4.75, "median_distance_angstrom": 1.903}}, "O": {"Ga": {"number": 0.72, "median_distance_angstrom": 1.903}, "Sn": {"number": 2.273, "median_distance_angstrom": 2.072}}, "Sn": {"O": {"number": 5.882, "median_distance_angstrom": 2.072}}}, "notes_on_the_results": {"remarks": ["Cell 4 gave no elastic constants. They came out unstable, which this method's noise can cause.", "HSE06's highest filled and lowest empty levels at Γ, which may be a defect's, lie 2.37, 2.38, 2.48, 2.39 eV apart in the cells. It puts the six levels on each side of the gap 1.14 eV further apart, on average, than r²SCAN does.", "No Tauc gap is given, since the fitted line ends below the cells' lowest transitions.", "The cells' own indices are 2.086, 2.102, 2.073, 2.099, and those cells' mean density is 6.278 g/cm³."]}, "run_times": ["r²SCAN response to a field in our DFT code, 4 runs (100 to 103 atoms): 27 to 31 s each on one H100."]}